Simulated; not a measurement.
{"material": "amorphous SiO₂/largely crystalline HfO₂ with an oxide layer of 75% Ho and 25% Ge", "family": "dipole layers between amorphous silica and largely crystalline hafnia", "design": {"dopant": "Ho", "codopant": "Ge", "share": 25}, "added_cations_1e14_per_cm2": {"Ge": 1.81, "Ho": 5.44}, "method": "Learned potentials made this structure. NEP89 quenched the two films, and PET-MAD relaxed them, and then, with every mass set to 25 u, melted the middle of the stack at 5000 K, held it at 3200 K for 4.5 ps, cooled it to 1400 K in 9 ps and then to 100 K, and relaxed it. r²SCAN in our DFT code at 500 eV (PAW, Γ point, dipole correction) then relaxed it for up to 12 steps, towards 0.12 eV/Å. Atoms tagged 0 stayed where the potentials put them, and those tagged 2 moved as one body. The undoped stacks' and crystalline oxides' values were calculated beforehand in our DFT code, with the same PAW files. A threshold shift is the vacuum step of a blank, which is the same stack with a layer of HfO₂, less this stack's. The learned potential is poor for open 4f shells, so it melted Y in place of Ho, and only the DFT relaxation tells the two apart. There Ho is trivalent, with its 4f electrons held in the core, so their levels are left out of the gap.", "check_against_measurements": "This method missed its check: for six elements, differences between mean shifts were 0.32 V off, where 0.25 was allowed and predicting no change gives 0.44. That supports a large change's direction, and not its size. The other quantities are unchecked. No measured shift was compared for Ge. No measured shift was compared for Ho.", "limits": "There is no silicon channel, gate metal or fixed charge, and the layer was put at the interface by hand. The potentials have no explicit long-range electrostatics. PET-MAD's energies favour large dipoles more than r²SCAN's do, so it probably exaggerates differences between layers. The slab's free faces can set its gap. The melt's height is fixed by an assumed volume for each oxide, which the added thickness mostly repeats.", "note": "This is one small glass. Its step scatters from glass to glass by 0.6 to 1.2 V, depending on the layer, so only the mean of many is a prediction. A state's shares are as our DFT code divides it among the atoms, and another division would give other shares.", "caution": "Some of these results are doubtful; see the notes after them.", "zero_of_the_shifts": "The blank only adds HfO₂ to HfO₂, which should shift nothing, yet its vacuum step lies 0.26 ± 0.05 V from that of the stack with no layer, for an unknown cause. So the zero of these shifts is unsure by about that much, and those from the blank were mostly more negative than the measured ones.", "threshold_shift_of_all_cells_V": {"mean": -0.332, "standard_error": 0.077, "cells": 127, "mean_from_the_stack_with_no_layer": -0.067}, "r2SCAN": {"vacuum_step_hafnia_less_silica_eV": -0.888, "slab_gap_eV": 3.863, "highest_filled_state_shares": {"O": 0.95, "Si": 0.0, "Hf": 0.05, "Ho": 0.0, "Ge": 0.0}, "lowest_empty_state_shares": {"O": 0.59, "Si": 0.07, "Hf": 0.02, "Ho": 0.03, "Ge": 0.28}, "threshold_shift_V": -0.139, "largest_force_left_eV_per_angstrom": 0.149, "dopants": {"Ge": {"effective_coordination_number": 3.98, "oxygen_bond_angstrom": 1.764, "share_of_its_oxygens_on_Si": 0.5, "share_of_its_oxygens_on_Hf": 0.5}, "Ho": {"effective_coordination_number": 5.01, "oxygen_bond_angstrom": 2.225, "share_of_its_oxygens_on_Si": 0.61, "share_of_its_oxygens_on_Hf": 0.35}}, "Si_O_Si_bridges": 38, "oxygens_on_one_Si": 20, "O_O_bonds": 0}, "structure_from_the_learned_potentials": {"cell_angstrom": [10.5, 10.5, 29.0], "elements": "O Si O Si O O O O O O Si O Si O O O O Si O Si O O O Si O O Si O O O O Si Si Si O O Si O Si O O O O O O O Si Si Si O Si O Si Si O Si O O O O Si O Si Si O O O O O O Si O O Hf O O O O O O O Hf O O Hf O O Hf Hf Hf Hf O O O O O Hf O O O O O Hf O Hf Hf Hf O Hf O Hf Hf O O O Hf O Hf Hf O O O O Hf O O O O O O Hf O O Hf O O Hf O O Hf Hf O O O O O O O O Ho Ge Ho Ho O O Ho Ho O O Ho O O O O Ge", "tags": "100011000101101101011011100110011111000111001110001001111000010000000100112112122211122211122211212112212121122112112112212212222112221121122211111111111111111111111", "positions_angstrom": [[0.825, 3.226, 10.288], [8.499, 0.38, 6.373], [6.005, 5.307, 7.965], [9.253, 5.872, 6.908], [4.173, 2.589, 14.608], [6.836, 3.672, 9.978], [2.183, 1.842, 8.154], [8.112, 10.235, 7.816], [0.698, 2.908, 6.234], [6.413, 9.149, 9.516], [9.8, 2.844, 7.081], [0.041, 4.269, 12.622], [0.988, 1.935, 9.272], [5.594, 0.103, 7.347], [3.101, 4.156, 12.722], [8.841, 2.653, 11.132], [1.512, 9.627, 7.822], [7.356, 8.756, 10.831], [10.091, 1.973, 8.417], [9.16, 6.664, 9.793], [4.327, 4.034, 9.754], [7.318, 10.379, 5.361], [6.9, 1.218, 9.433], [9.17, 7.886, 14.259], [6.643, 1.538, 11.931], [7.854, 5.862, 6.076], [1.434, 7.113, 6.059], [1.873, 6.836, 11.749], [2.955, 8.235, 9.783], [1.994, 0.681, 5.793], [9.397, 4.352, 7.447], [0.566, 7.83, 11.687], [1.454, 0.346, 11.721], [10.032, 3.854, 11.117], [6.281, 10.39, 14.246], [8.549, 9.737, 11.234], [5.011, 2.874, 6.158], [5.503, 6.865, 5.858], [4.252, 7.87, 5.866], [7.817, 7.206, 10.517], [10.171, 7.337, 12.955], [1.285, 0.63, 10.141], [9.069, 6.907, 8.172], [4.816, 9.271, 5.15], [10.378, 7.623, 10.263], [6.264, 8.778, 12.008], [4.406, 3.984, 13.839], [2.5, 8.381, 8.214], [2.096, 2.129, 6.549], [8.59, 2.023, 6.351], [3.252, 7.607, 11.278], [5.71, 4.23, 5.577], [5.738, 3.947, 8.842], [6.015, 9.552, 15.608], [3.168, 0.664, 18.107], [7.308, 2.238, 10.624], [9.397, 9.484, 14.464], [1.685, 7.072, 7.678], [0.053, 6.23, 5.94], [9.991, 10.393, 6.067], [1.025, 9.971, 6.292], [9.461, 5.145, 10.296], [6.66, 10.376, 8.528], [6.28, 5.552, 6.364], [3.852, 8.416, 7.333], [5.303, 1.534, 5.276], [3.381, 3.003, 6.124], [5.571, 2.79, 7.703], [1.128, 8.597, 5.464], [1.165, 9.274, 11.924], [5.718, 0.02, 5.724], [2.946, 6.941, 5.373], [4.716, 2.675, 19.884], [7.856, 9.444, 18.532], [6.366, 9.319, 22.03], [5.518, 4.192, 12.575], [6.192, 0.286, 18.494], [6.364, 4.072, 22.032], [1.238, 2.736, 19.414], [8.117, 3.746, 23.842], [8.116, 8.998, 23.843], [4.614, 5.186, 22.325], [9.946, 5.116, 18.146], [1.177, 0.214, 20.163], [9.973, 1.611, 19.564], [9.865, 9.32, 22.027], [1.123, 1.304, 23.79], [8.115, 10.435, 22.317], [1.126, 3.98, 17.614], [3.034, 1.75, 19.779], [8.111, 4.157, 18.342], [9.868, 1.346, 21.836], [4.617, 1.304, 23.789], [2.863, 4.073, 22.032], [2.854, 0.861, 12.338], [4.269, 10.443, 20.246], [4.617, 10.434, 22.318], [4.447, 7.367, 18.369], [1.114, 3.744, 23.85], [9.899, 6.907, 15.343], [0.906, 7.877, 19.932], [6.366, 6.596, 21.84], [2.865, 7.85, 23.422], [8.062, 5.474, 20.141], [2.865, 2.597, 23.417], [0.712, 5.853, 14.329], [9.866, 2.6, 23.418], [8.394, 2.856, 19.93], [3.415, 1.519, 16.267], [1.111, 8.997, 23.844], [1.115, 5.185, 22.325], [9.912, 6.417, 19.734], [4.74, 10.279, 16.401], [2.868, 1.35, 21.83], [8.297, 0.265, 20.046], [2.738, 6.639, 19.569], [4.611, 3.744, 23.846], [6.146, 6.494, 19.542], [4.545, 9.55, 18.504], [9.869, 4.069, 22.031], [8.108, 1.307, 23.787], [2.912, 3.104, 17.26], [1.122, 6.557, 23.794], [1.114, 10.436, 22.317], [6.335, 8.48, 19.358], [2.87, 6.6, 21.838], [2.864, 9.324, 22.035], [9.865, 6.596, 21.84], [8.117, 6.556, 23.795], [6.804, 2.793, 17.917], [6.506, 1.846, 19.634], [6.364, 1.347, 21.831], [4.617, 8.994, 23.843], [6.366, 7.848, 23.422], [1.196, 5.404, 20.219], [9.85, 2.425, 17.663], [9.866, 7.852, 23.419], [4.466, 5.606, 20.203], [3.833, 8.582, 12.393], [6.364, 2.599, 23.415], [8.117, 5.186, 22.322], [4.616, 6.553, 23.799], [10.181, 10.186, 18.179], [0.891, 4.225, 15.514], [9.489, 1.88, 14.552], [0.237, 1.097, 12.462], [4.383, 6.373, 11.294], [4.704, 5.285, 14.733], [2.268, 6.757, 14.873], [10.02, 0.593, 16.066], [1.052, 9.363, 19.016], [3.815, 6.536, 16.315], [4.944, 0.045, 12.513], [7.715, 7.373, 13.91], [6.729, 5.549, 17.944], [5.724, 7.121, 13.359], [0.974, 2.554, 13.855], [5.323, 8.068, 15.318], [2.51, 8.706, 18.301], [8.573, 0.584, 12.972], [2.293, 5.694, 17.843], [7.374, 9.487, 16.539], [1.624, 1.122, 15.546], [8.92, 7.834, 18.844], [4.245, 4.615, 11.386]]}, "structure_after_r2SCAN": {"cell_angstrom": [10.5, 10.5, 29.0], "elements": "O Si O Si O O O O O O Si O Si O O O O Si O Si O O O Si O O Si O O O O Si Si Si O O Si O Si O O O O O O O Si Si Si O Si O Si Si O Si O O O O Si O Si Si O O O O O O Si O O Hf O O O O O O O Hf O O Hf O O Hf Hf Hf Hf O O O O O Hf O O O O O Hf O Hf Hf Hf O Hf O Hf Hf O O O Hf O Hf Hf O O O O Hf O O O O O O Hf O O Hf O O Hf O O Hf Hf O O O O O O O O Ho Ge Ho Ho O O Ho Ho O O Ho O O O O Ge", "tags": "100011000101101101011011100110011111000111001110001001111000010000000100112112122211122211122211212112212121122112112112212212222112221121122211111111111111111111111", "positions_angstrom": [[0.853, 3.239, 10.258], [8.499, 0.38, 6.373], [6.005, 5.307, 7.965], [9.253, 5.872, 6.908], [3.632, 2.784, 14.695], [6.815, 3.681, 9.996], [2.183, 1.842, 8.154], [8.112, 10.235, 7.816], [0.698, 2.908, 6.234], [6.366, 9.17, 9.532], [9.8, 2.844, 7.081], [-0.061, 4.336, 12.555], [0.982, 1.929, 9.262], [5.594, 0.103, 7.347], [2.86, 4.258, 12.644], [8.876, 2.639, 11.041], [1.512, 9.627, 7.822], [7.372, 8.718, 10.791], [10.091, 1.973, 8.417], [9.17, 6.664, 9.776], [4.284, 4.026, 9.67], [7.318, 10.379, 5.361], [6.88, 1.241, 9.395], [9.006, 7.941, 14.229], [6.756, 1.473, 11.89], [7.854, 5.862, 6.076], [1.434, 7.113, 6.059], [1.803, 6.883, 11.791], [2.924, 8.206, 9.781], [1.994, 0.681, 5.793], [9.397, 4.352, 7.447], [0.501, 7.884, 11.695], [1.47, 0.371, 11.677], [10.036, 3.87, 11.046], [5.622, 10.362, 14.16], [8.604, 9.69, 11.063], [5.011, 2.874, 6.158], [5.503, 6.865, 5.858], [4.252, 7.87, 5.866], [7.802, 7.168, 10.469], [10.03, 7.404, 12.916], [1.188, 0.595, 10.1], [9.069, 6.907, 8.172], [4.816, 9.271, 5.15], [10.383, 7.621, 10.248], [6.366, 8.76, 12.03], [4.143, 3.987, 13.757], [2.5, 8.381, 8.214], [2.096, 2.129, 6.549], [8.59, 2.023, 6.351], [3.215, 7.546, 11.263], [5.71, 4.23, 5.577], [5.738, 3.947, 8.842], [5.436, 9.574, 15.535], [2.491, 0.674, 17.971], [7.324, 2.243, 10.587], [9.116, 9.56, 14.336], [1.685, 7.072, 7.678], [0.053, 6.23, 5.94], [9.991, 10.393, 6.067], [1.025, 9.971, 6.292], [9.466, 5.132, 10.204], [6.66, 10.376, 8.528], [6.28, 5.552, 6.364], [3.852, 8.416, 7.333], [5.303, 1.534, 5.276], [3.381, 3.003, 6.124], [5.571, 2.79, 7.703], [1.128, 8.597, 5.464], [1.1, 9.322, 11.974], [5.718, 0.02, 5.724], [2.946, 6.941, 5.373], [4.061, 2.876, 19.67], [7.252, 9.599, 18.359], [5.666, 9.538, 21.82], [5.225, 3.801, 12.479], [5.58, 0.448, 18.255], [5.664, 4.291, 21.822], [0.537, 2.945, 19.399], [7.416, 3.965, 23.633], [7.416, 9.216, 23.633], [3.914, 5.405, 22.115], [9.22, 5.14, 17.944], [0.449, 0.38, 19.95], [9.294, 1.836, 19.402], [9.165, 9.539, 21.817], [0.422, 1.523, 23.58], [7.414, 10.654, 22.107], [0.59, 4.17, 17.633], [2.38, 1.951, 19.525], [7.284, 4.399, 18.087], [9.168, 1.564, 21.626], [3.916, 1.523, 23.58], [2.162, 4.292, 21.822], [2.946, 0.806, 12.098], [3.691, 10.716, 20.066], [3.916, 10.653, 22.108], [3.852, 7.552, 18.203], [0.413, 3.963, 23.64], [9.893, 7.143, 15.344], [0.098, 7.977, 19.721], [5.665, 6.815, 21.63], [2.164, 8.069, 23.212], [7.292, 5.594, 19.912], [2.164, 2.816, 23.207], [0.595, 5.949, 14.317], [9.165, 2.818, 23.208], [7.682, 3.047, 19.623], [2.94, 1.58, 16.234], [0.41, 9.216, 23.634], [0.415, 5.403, 22.115], [9.181, 6.512, 19.516], [4.12, 10.257, 16.296], [2.167, 1.569, 21.62], [7.643, 0.454, 19.858], [2.081, 6.83, 19.374], [3.911, 3.963, 23.636], [5.506, 6.754, 19.4], [3.92, 9.675, 18.377], [9.168, 4.288, 21.821], [7.408, 1.526, 23.577], [2.296, 3.068, 17.402], [0.421, 6.775, 23.584], [0.414, 10.655, 22.107], [5.675, 8.726, 19.259], [2.17, 6.819, 21.628], [2.163, 9.543, 21.825], [9.164, 6.815, 21.63], [7.417, 6.775, 23.586], [6.065, 2.981, 17.663], [5.817, 1.988, 19.421], [5.663, 1.565, 21.621], [3.916, 9.212, 23.633], [5.666, 8.067, 23.212], [0.514, 5.552, 19.939], [9.425, 2.324, 17.459], [9.165, 8.071, 23.209], [3.817, 5.847, 20.023], [3.871, 8.536, 12.316], [5.663, 2.818, 23.205], [7.417, 5.405, 22.113], [3.915, 6.772, 23.59], [9.481, 10.07, 17.95], [0.497, 4.328, 15.507], [9.228, 1.951, 14.379], [0.312, 1.19, 12.44], [4.31, 6.285, 11.287], [4.693, 5.286, 14.534], [2.256, 6.572, 14.862], [9.656, 0.668, 15.959], [0.356, 9.477, 18.893], [3.798, 6.308, 16.348], [4.957, 0.016, 12.216], [7.582, 7.285, 14.0], [5.837, 5.753, 17.684], [5.568, 7.213, 13.398], [0.659, 2.706, 13.917], [4.963, 8.009, 15.334], [1.904, 8.819, 18.404], [8.689, 0.599, 12.728], [1.859, 5.765, 17.694], [6.822, 9.612, 16.397], [1.229, 1.158, 15.435], [8.026, 7.81, 18.646], [4.077, 4.526, 11.322]]}, "notes_on_the_results": {"known_limit": "Where our DFT code holds a lanthanide's 4f shell in the core, it uses pslibrary's PAW files with an added f projector. That projector was set by agreement with VASP, so a repeat in VASP isn't wholly independent. "}, "run_times": ["melt and quench of 2 cells with the learned potential PET-MAD, 64 runs (165 atoms): 2,125 to 6,753 s each on 4 vCPUs (AMD EPYC, Intel Xeon).", "r²SCAN relaxation in our DFT code, 128 runs (165 atoms): 125 to 867 s each on 16 vCPUs (AMD EPYC, Intel Xeon).", "HSE06 single point in our DFT code, 4 runs (165 atoms): 452 to 1,089 s each on 16 vCPUs (AMD EPYC, Intel Xeon)."]}